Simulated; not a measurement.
{"formula": "SrTmCuSe3", "space_group": "Cmcm", "property": "band gap", "method": {"name": "HSE06, without phonons or spin–orbit coupling", "program": "our DFT code", "known_error": "In our tests on 80 compounds of Cu or Ag, HSE06 missed the measured gap by 0.35 eV on average, and was usually too narrow."}, "notes": ["Real 4f levels can lie within the gap, and absorb light below it.", "Coordinates of k are in the reciprocal axes of the conventional cell.", "The remaining notes are on the crystal's structure and ground state.", "Tm is calculated as trivalent, with its 4f electrons held in the core, so their moment and levels are left out. Its PAW file is pslibrary's, regenerated with an added f projector that was set by agreement with VASP.", "Tm's empty 4f level may really lie below the conduction band, and narrow the gap."], "values": {"band_gap_eV": 1.93, "gap_type": "indirect", "valence_top_at": "Γ", "conduction_bottom_at": "zone-boundary point k = (0, 1, 0)", "least_direct_gap_eV": 2.16, "least_direct_gap_at": "zone-boundary point k = (0, 1, 0)"}, "measured": ["Measured: smallest direct gap 2.33 eV (powder, optical absorption)."], "structure": {"cell": {"a": 4.055, "b": 13.528, "c": 10.473}, "sites": [["Sr", "4c", 0, 0.2486, 0.25], ["Tm", "4a", 0, 0, 0], ["Cu", "4c", 0, 0.5282, 0.25], ["Se", "4c", 0, 0.9228, 0.25], ["Se", "8f", 0, 0.363, 0.5644]], "relaxed_in": "r²SCAN", "starting_structure": "a calculated one from the Alexandria database"}, "ground_state": {"method": "r²SCAN", "program": "our DFT code", "energy_above_hull_meV_per_atom": 0, "band_gap_eV": 1.37, "magnetic_order_without_4f_moments": "none"}, "run_times": {"this_property": ["Our DFT code, HSE06 single point with band energies (12 atoms, 81 k-points, bands at 3 k-points): 3.9 min on 16 vCPUs (Intel Xeon)."]}}